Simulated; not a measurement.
{"material": "amorphous SiO₂/largely crystalline HfO₂ with an oxide layer of 75% Dy and 25% Ce", "family": "dipole layers between amorphous silica and largely crystalline hafnia", "design": {"dopant": "Ce", "codopant": "Dy", "share": 75}, "added_cations_1e14_per_cm2": {"Ce": 1.81, "Dy": 5.44}, "method": "Learned potentials made this structure. NEP89 quenched the two films, and PET-MAD relaxed them, and then, with every mass set to 25 u, melted the middle of the stack at 5000 K, held it at 3200 K for 4.5 ps, cooled it to 1400 K in 9 ps and then to 100 K, and relaxed it. r²SCAN in our DFT code at 500 eV (PAW, Γ point, dipole correction) then relaxed it for up to 12 steps, towards 0.12 eV/Å. Atoms tagged 0 stayed where the potentials put them, and those tagged 2 moved as one body. The undoped stacks' and crystalline oxides' values were calculated beforehand in our DFT code, with the same PAW files. A threshold shift is the vacuum step of a blank, which is the same stack with a layer of HfO₂, less this stack's. The learned potential is poor for open 4f shells, so it melted Y in place of Dy, and only the DFT relaxation tells the two apart. There Dy is trivalent, with its 4f electrons held in the core, so their levels are left out of the gap.", "check_against_measurements": "This method missed its check: for six elements, differences between mean shifts were 0.32 V off, where 0.25 was allowed and predicting no change gives 0.44. That supports a large change's direction, and not its size. The other quantities are unchecked. No measured shift was compared for Ce. Measured with Dy alone, in other stacks: about −0.25 V from a 1 nm cap, of which an unknown share reached the interface (Van Elshocht et al., Journal of Vacuum Science and Technology B 27, 209, 2009).", "limits": "There is no silicon channel, gate metal or fixed charge, and the layer was put at the interface by hand. The potentials have no explicit long-range electrostatics. PET-MAD's energies favour large dipoles more than r²SCAN's do, so it probably exaggerates differences between layers. The slab's free faces can set its gap. The melt's height is fixed by an assumed volume for each oxide, which the added thickness mostly repeats.", "note": "This is one small glass. Its step scatters from glass to glass by 0.6 to 1.2 V, depending on the layer, so only the mean of many is a prediction. A state's shares are as our DFT code divides it among the atoms, and another division would give other shares.", "caution": "Some of these results are doubtful; see the notes after them.", "zero_of_the_shifts": "The blank only adds HfO₂ to HfO₂, which should shift nothing, yet its vacuum step lies 0.26 ± 0.05 V from that of the stack with no layer, for an unknown cause. So the zero of these shifts is unsure by about that much, and those from the blank were mostly more negative than the measured ones.", "threshold_shift_of_all_cells_V": {"mean": -0.515, "standard_error": 0.065, "cells": 123, "mean_from_the_stack_with_no_layer": -0.246}, "r2SCAN": {"vacuum_step_hafnia_less_silica_eV": -0.678, "slab_gap_eV": 1.937, "highest_filled_state_shares": {"O": 0.95, "Si": 0.0, "Hf": 0.04, "Dy": 0.01, "Ce": 0.0}, "lowest_empty_state_shares": {"O": 0.04, "Si": 0.0, "Hf": 0.0, "Dy": 0.0, "Ce": 0.96}, "threshold_shift_V": -0.949, "largest_force_left_eV_per_angstrom": 0.117, "dopants": {"Ce": {"effective_coordination_number": 5.18, "oxygen_bond_angstrom": 2.261, "share_of_its_oxygens_on_Si": 0.31, "share_of_its_oxygens_on_Hf": 0.62}, "Dy": {"effective_coordination_number": 5.61, "oxygen_bond_angstrom": 2.286, "share_of_its_oxygens_on_Si": 0.4, "share_of_its_oxygens_on_Hf": 0.67}}, "Si_O_Si_bridges": 42, "oxygens_on_one_Si": 13, "O_O_bonds": 0}, "structure_from_the_learned_potentials": {"cell_angstrom": [10.5, 10.5, 29.0], "elements": "O O O Si O Si Si Si O O O O O O Si O Si Si O O O O O O Si O Si O O Si Si Si O Si O O O Si Si O O O O O O O O Si O O O Si O Si O O O O O O Si O Si O Si O Si O Si O Si O O O O O O O Hf O O O O O O Hf Hf Hf O Hf O Hf O O Hf O O O O O O O O O O Hf O O Hf O O O O Hf O Hf Hf O O O O Hf O Hf O O Hf O O O Hf Hf O O Hf Hf Hf Hf O Hf Hf O O Hf O Dy O Dy Dy O O O Ce O O Dy Dy O O Ce O Dy O O O", "tags": "101000111111111001111000110001010101111100111011101011100000001001110000112112112122122211111222121211211222112211112222212112211111212222212221111111111111111111111", "positions_angstrom": [[5.928, 7.568, 11.374], [4.009, 0.845, 5.686], [1.484, 1.459, 12.132], [4.506, 9.771, 5.801], [3.148, 3.468, 6.154], [2.521, 4.906, 6.75], [2.058, 4.043, 11.128], [9.046, 2.964, 9.21], [5.714, 9.768, 12.592], [2.038, 7.612, 13.756], [7.874, 2.474, 17.912], [9.768, 0.604, 11.4], [1.61, 5.34, 10.235], [10.379, 9.088, 12.94], [9.757, 2.906, 14.71], [4.399, 2.02, 8.046], [7.486, 9.611, 5.993], [3.988, 2.169, 9.686], [3.749, 1.346, 13.438], [3.673, 0.857, 10.661], [8.059, 9.151, 11.548], [7.993, 0.663, 5.852], [10.472, 0.589, 6.236], [8.596, 8.468, 5.578], [6.476, 9.16, 11.31], [6.441, 4.167, 12.306], [9.773, 7.464, 6.134], [3.448, 8.718, 5.09], [9.188, 4.302, 8.264], [2.928, 0.762, 12.127], [3.411, 1.947, 6.749], [6.465, 3.856, 10.756], [0.634, 7.739, 5.245], [10.488, 2.128, 11.804], [2.069, 1.305, 7.407], [2.559, 9.672, 12.407], [3.875, 6.504, 10.332], [9.636, 9.532, 11.52], [2.64, 6.171, 9.323], [7.747, 3.128, 10.13], [2.666, 6.396, 6.042], [0.243, 10.16, 8.632], [10.279, 8.494, 10.416], [2.648, 3.055, 9.962], [0.188, 1.766, 15.488], [9.349, 5.873, 6.062], [6.014, 9.702, 9.835], [1.433, 9.092, 13.458], [1.835, 7.57, 8.995], [8.902, 1.745, 8.13], [3.178, 4.367, 12.272], [9.834, 4.478, 6.775], [6.279, 5.268, 9.953], [9.68, 0.948, 19.049], [10.245, 2.695, 10.242], [1.863, 9.152, 6.93], [10.144, 7.732, 7.711], [6.03, 9.548, 5.22], [9.42, 3.087, 5.97], [0.948, 4.583, 6.924], [9.185, 1.55, 6.53], [3.348, 5.159, 8.108], [5.472, 6.618, 10.102], [7.209, 9.273, 7.556], [2.166, 7.961, 5.816], [9.559, 2.361, 13.188], [0.42, 8.483, 8.932], [5.231, 2.879, 10.381], [1.078, 0.036, 7.292], [4.611, 9.432, 7.399], [5.838, 8.989, 8.354], [5.655, 7.423, 8.742], [0.473, 0.52, 20.097], [8.359, 0.87, 19.992], [1.733, 4.243, 23.857], [4.79, 1.004, 16.333], [5.996, 6.26, 18.203], [4.172, 0.734, 23.907], [5.577, 0.151, 14.496], [5.913, 4.354, 20.298], [1.768, 2.496, 21.901], [3.46, 9.374, 18.117], [1.732, 0.743, 23.854], [6.985, 7.737, 23.858], [9.446, 10.369, 17.901], [5.61, 4.237, 22.384], [0.362, 4.239, 22.382], [8.278, 5.986, 23.482], [0.399, 5.861, 18.329], [6.94, 2.681, 19.721], [3.053, 0.636, 19.992], [1.832, 6.033, 19.726], [2.988, 3.67, 15.316], [4.175, 4.236, 23.908], [5.61, 0.735, 22.385], [9.423, 0.738, 23.91], [3.125, 7.728, 20.106], [1.77, 9.487, 21.9], [6.187, 2.049, 14.437], [9.426, 4.238, 23.908], [4.142, 9.265, 14.828], [8.388, 7.939, 19.595], [9.741, 2.49, 22.092], [5.613, 4.252, 15.994], [8.379, 4.265, 19.67], [8.276, 9.485, 23.483], [9.746, 9.491, 22.094], [4.493, 2.485, 22.094], [7.185, 9.553, 19.831], [8.406, 6.127, 17.746], [7.02, 5.988, 21.899], [9.744, 5.988, 22.088], [0.559, 7.745, 20.216], [1.977, 9.323, 19.683], [5.913, 7.81, 20.305], [6.464, 2.547, 16.404], [8.275, 2.488, 23.485], [4.495, 9.484, 22.092], [7.021, 9.482, 21.901], [6.985, 4.24, 23.855], [1.734, 7.736, 23.851], [4.474, 0.706, 18.449], [1.771, 5.984, 21.896], [7.262, 5.948, 19.691], [9.231, 8.193, 16.374], [4.495, 5.985, 22.092], [0.359, 0.741, 22.384], [5.805, 0.71, 20.175], [1.098, 8.698, 17.902], [1.369, 4.134, 20.156], [9.885, 7.593, 18.235], [1.757, 2.23, 19.623], [9.426, 7.736, 23.904], [7.294, 10.068, 15.393], [0.362, 7.737, 22.38], [5.613, 7.735, 22.385], [3.026, 5.985, 23.48], [3.025, 2.487, 23.483], [4.175, 7.735, 23.908], [3.964, 5.358, 16.482], [3.026, 9.484, 23.482], [7.018, 2.486, 21.902], [6.982, 0.736, 23.855], [4.611, 7.648, 18.708], [1.336, 9.873, 14.914], [9.492, 10.249, 15.708], [4.099, 5.777, 14.329], [2.482, 1.628, 15.626], [4.552, 7.69, 13.395], [0.021, 4.337, 14.926], [0.786, 3.762, 12.11], [4.49, 7.33, 16.604], [1.795, 5.241, 14.082], [6.466, 7.382, 14.482], [2.682, 1.898, 17.857], [4.887, 3.694, 13.658], [2.526, 8.34, 16.175], [6.021, 9.376, 18.211], [10.437, 2.344, 18.632], [7.009, 7.67, 16.308], [5.446, 2.49, 18.313], [9.381, 4.158, 17.635], [8.415, 3.104, 15.606], [2.104, 6.151, 16.015], [3.382, 5.782, 18.452]]}, "structure_after_r2SCAN": {"cell_angstrom": [10.5, 10.5, 29.0], "elements": "O O O Si O Si Si Si O O O O O O Si O Si Si O O O O O O Si O Si O O Si Si Si O Si O O O Si Si O O O O O O O O Si O O O Si O Si O O O O O O Si O Si O Si O Si O Si O Si O O O O O O O Hf O O O O O O Hf Hf Hf O Hf O Hf O O Hf O O O O O O O O O O Hf O O Hf O O O O Hf O Hf Hf O O O O Hf O Hf O O Hf O O O Hf Hf O O Hf Hf Hf Hf O Hf Hf O O Hf O Dy O Dy Dy O O O Ce O O Dy Dy O O Ce O Dy O O O", "tags": "101000111111111001111000110001010101111100111011101011100000001001110000112112112122122211111222121211211222112211112222212112211111212222212221111111111111111111111", "positions_angstrom": [[6.147, 7.278, 11.207], [4.009, 0.845, 5.686], [1.462, 1.345, 12.062], [4.506, 9.771, 5.801], [3.148, 3.468, 6.154], [2.521, 4.906, 6.75], [2.031, 3.93, 10.993], [9.013, 2.96, 9.188], [5.583, 9.393, 12.4], [1.939, 7.257, 13.49], [7.913, 1.795, 17.532], [9.807, 0.451, 11.246], [1.601, 5.275, 10.17], [10.299, 8.935, 12.913], [9.678, 2.53, 14.505], [4.399, 2.02, 8.046], [7.486, 9.611, 5.993], [3.947, 2.035, 9.654], [3.678, 0.963, 13.263], [3.542, 0.665, 10.481], [8.056, 9.047, 11.518], [7.993, 0.663, 5.852], [10.472, 0.589, 6.236], [8.596, 8.468, 5.578], [6.505, 8.918, 11.206], [6.31, 4.23, 12.167], [9.773, 7.464, 6.134], [3.448, 8.718, 5.09], [9.188, 4.302, 8.264], [2.824, 0.491, 11.949], [3.411, 1.947, 6.749], [6.365, 3.748, 10.664], [0.634, 7.739, 5.245], [10.472, 1.974, 11.661], [2.069, 1.305, 7.407], [2.366, 9.419, 12.116], [3.883, 6.481, 10.35], [9.624, 9.402, 11.463], [2.64, 6.156, 9.324], [7.712, 3.087, 10.105], [2.666, 6.396, 6.042], [0.243, 10.16, 8.632], [10.287, 8.38, 10.374], [2.614, 2.948, 9.833], [0.017, 1.264, 15.16], [9.349, 5.873, 6.062], [6.034, 9.648, 9.825], [1.413, 8.77, 13.272], [1.863, 7.557, 8.973], [8.902, 1.745, 8.13], [3.181, 4.176, 12.097], [9.834, 4.478, 6.775], [6.043, 5.013, 9.668], [9.662, 0.325, 18.696], [10.245, 2.615, 10.146], [1.863, 9.152, 6.93], [10.144, 7.732, 7.711], [6.03, 9.548, 5.22], [9.42, 3.087, 5.97], [0.948, 4.583, 6.924], [9.185, 1.55, 6.53], [3.348, 5.159, 8.108], [5.47, 6.454, 9.97], [7.209, 9.273, 7.556], [2.166, 7.961, 5.816], [9.457, 2.245, 12.935], [0.45, 8.474, 8.909], [5.196, 2.617, 10.487], [1.078, 0.036, 7.292], [4.611, 9.432, 7.399], [5.838, 8.989, 8.354], [5.655, 7.423, 8.742], [0.478, -0.092, 19.709], [8.389, 0.304, 19.698], [1.78, 3.628, 23.456], [4.734, 0.503, 16.027], [5.983, 5.594, 17.83], [4.219, 0.119, 23.506], [5.557, -0.331, 14.286], [5.964, 3.741, 19.916], [1.816, 1.882, 21.499], [3.572, 8.844, 17.83], [1.779, 0.128, 23.452], [7.032, 7.123, 23.457], [9.311, 9.665, 17.643], [5.657, 3.622, 21.983], [0.409, 3.625, 21.981], [8.325, 5.371, 23.081], [0.426, 5.306, 17.934], [7.0, 2.073, 19.34], [3.036, 0.123, 19.645], [1.83, 5.444, 19.358], [2.941, 3.252, 15.037], [4.222, 3.621, 23.507], [5.657, 0.12, 21.984], [9.47, 0.124, 23.508], [3.141, 7.138, 19.735], [1.818, 8.873, 21.498], [6.171, 1.578, 14.113], [9.473, 3.623, 23.506], [4.164, 8.718, 14.508], [8.446, 7.308, 19.243], [9.788, 1.876, 21.691], [5.594, 3.745, 15.634], [8.414, 3.651, 19.271], [8.323, 8.871, 23.082], [9.793, 8.876, 21.693], [4.54, 1.871, 21.693], [7.274, 8.945, 19.403], [8.419, 5.562, 17.385], [7.067, 5.374, 21.497], [9.791, 5.374, 21.687], [0.599, 7.156, 19.817], [2.029, 8.755, 19.33], [5.978, 7.194, 19.92], [6.468, 2.056, 16.077], [8.322, 1.873, 23.083], [4.542, 8.87, 21.69], [7.068, 8.868, 21.5], [7.032, 3.625, 23.453], [1.781, 7.122, 23.45], [4.418, 0.253, 18.111], [1.818, 5.37, 21.494], [7.29, 5.335, 19.303], [9.271, 7.603, 15.979], [4.542, 5.371, 21.69], [0.406, 0.127, 21.983], [5.826, 0.062, 19.722], [1.123, 8.229, 17.554], [1.243, 3.552, 19.786], [9.928, 7.038, 17.858], [1.703, 1.666, 19.269], [9.473, 7.121, 23.503], [7.3, 9.611, 15.098], [0.409, 7.122, 21.978], [5.66, 7.12, 21.983], [3.073, 5.37, 23.079], [3.072, 1.872, 23.082], [4.222, 7.12, 23.507], [3.992, 4.844, 16.204], [3.073, 8.87, 23.081], [7.065, 1.871, 21.5], [7.029, 0.122, 23.453], [4.659, 7.057, 18.386], [1.442, 9.52, 14.735], [9.45, 9.691, 15.403], [4.072, 5.354, 14.138], [2.375, 1.203, 15.306], [4.613, 7.156, 13.098], [0.047, 3.849, 14.939], [0.775, 3.641, 11.999], [4.526, 6.808, 16.315], [1.723, 4.884, 13.921], [6.496, 6.916, 14.156], [2.674, 1.415, 17.513], [4.845, 3.275, 13.41], [2.613, 7.897, 15.888], [6.206, 8.588, 17.757], [10.429, 1.688, 18.212], [7.034, 7.065, 16.016], [5.464, 1.987, 17.967], [9.441, 3.601, 17.286], [8.313, 2.8, 15.325], [2.108, 5.752, 15.792], [3.398, 5.166, 18.152]]}, "notes_on_the_results": {"known_limit": "Where our DFT code holds a lanthanide's 4f shell in the core, it uses pslibrary's PAW files with an added f projector. That projector was set by agreement with VASP, so a repeat in VASP isn't wholly independent. "}, "run_times": ["melt and quench of 2 cells with the learned potential PET-MAD, 64 runs (165 atoms): 2,135 to 6,013 s each on 4 vCPUs (AMD EPYC, Intel Xeon).", "r²SCAN relaxation in our DFT code, 128 runs (165 atoms): 300 to 4,334 s each on 16 vCPUs (AMD EPYC, Intel Xeon).", "HSE06 single point in our DFT code, 4 runs (165 atoms): 596 to 1,143 s each on 16 vCPUs (AMD EPYC, Intel Xeon)."]}